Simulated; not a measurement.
{"reaction": "[Fe(C₃H₄N₂)₂(H₂O)₄]³⁺ ⇌ [Fe(C₃H₄N₂)₂(OH)(H₂O)₃]²⁺ + H⁺", "what": "Loss of a proton from Fe(III) with 2 × imidazole, at a net charge of +3", "ligand": {"name": "imidazole", "as_a_neutral_molecule": "C₃H₄N₂", "SMILES_without_its_movable_protons,_and_with_its_donors_numbered": "c1c[n-:1]c[n:2]1"}, "about": "An equilibrium in water at 25 °C and infinite dilution, of the sort that decides what wet etches, cleans and polishes dissolve and keep in solution. A complex here has one central atom, and is given in its lowest form found, with whatever number of bound waters that has. Ions and ligands are crossed to fill series, so many of these species would really precipitate, polymerise or react further, or form too slowly to be seen, and none of that is considered.", "series": ["Loss of a proton from M(III) with 2 × imidazole, at a net charge of +3", "Loss of a proton from Fe(III) with 2 × L, at a net charge of +3", "Loss of a proton from Fe(III) with n × imidazole, at a net charge of +3", "Loss of a proton from Fe(III) with 2 × imidazole, at a net charge of q"], "method": {"solvent": "There are two models of the water, both inside a continuum. The fuller one gives each solute 12 explicit outer waters, beyond any that are bound to its centre. The other has no outer waters. The continuum has no hydrogen bonds, and hydrates small or highly charged ions too weakly, so without outer waters a reaction that neutralises charge is often too favourable by many powers of ten.", "structures": "The learned potential OrbMol-v2, with a cheap continuum and corrections from DFT, searched the number of bound waters, the donors, the protons' places, the shape and the conformation. The lowest forms were then relaxed in B3LYP-D4 by PySCF, in C-PCM water with SMD's radii, with def2-SVP on H to F, def2-TZVP on heavier atoms (less the main groups' f functions), and diffuse functions on N, chalcogens and halogens. They were ranked by their free energy in ωB97M-V, the main method, less 8 kJ/mol for each bound water, which is our estimate of its gain from outer waters. The lowest was given outer waters, as were any close second and any likely form with one or two more bound waters, which may last only among outer ones. The lowest of those was then taken, by that method and the potential's vibrations, or by DFT's own where those were in doubt. It's used in every method. The model with no outer waters uses the form from which that cluster was begun, which needn't be its own lowest. Except under its clusters, a species is described below as it is with no outer waters.", "outer_waters": "The learned potential searched about 250 arrangements of the outer waters on that form, and B3LYP-D4 relaxed the whole of the likeliest cluster in which the solute keeps its protons and ligands. Its vibrations are from one-sided differences of DFT's forces, less the potential's estimate of their anharmonic error. A solute X has the chemical potential of X(H₂O)₁₂, less that of (H₂O)₁₂ at a twelfth of the liquid's concentration. One minimum so stands for the liquid's many arrangements. Bound waters may come off as it relaxes, which leaves more than 12 outer ones, and those further ones are subtracted at water's own chemical potential. The solute's conformation isn't searched again among the waters, so it may keep an inner hydrogen bond that they would really open. A free ligand, or an ion with only water's ligands, usually has the mean of two or three independent searches. Any CCSD(T) value with outer waters is ωB97M-V's, plus what CCSD(T) changes in the reaction without them, in which each proton is for this counted as H₃O⁺ less H₂O. There is none if a species has another form among the waters.", "free_energies": "All methods share the terms for nuclear motion: a rigid rotor with B3LYP-D4's unscaled harmonic vibrations, from differences of its forces, with Grimme's free-rotor entropy for modes under about 100 cm⁻¹. Small imaginary wavenumbers, which waters' nearly free turns often give, count as real. The terms include the spin's multiplicity and the symmetry number, which for a complex and its clusters is that of its donors on the nearest ideal polyhedron, halved if it's chiral and its ligand isn't. A linear complex has the whole molecule's, if that is larger. Other forms, conformers and orbital degeneracy aren't counted. Solutes are at 1 mol/L, and water is the pure liquid.", "stand_ins": "So it searched again, with a closed-shell element standing in for the centre, for the forms of [Fe(C₃H₄N₂)₂(H₂O)₄]³⁺, and for the forms of [Fe(C₃H₄N₂)₂(OH)(H₂O)₃]²⁺. DFT relaxed both results with the real element, and the second was taken if it was clearly lower or a new form.", "energies": "Final energies are single points by PySCF, in the def2-TZVPD basis with density fitting, in SMD's continuum of water at 25 °C, with SMD18's radii for Br and I and at least 2 Å for each metal. Elements past Kr have def2's scalar-relativistic core potentials, and there is no other relativity, no spin–orbit coupling and no counterpoise correction. The second continuum is C-PCM, with 1.2 times the van der Waals radii (1.32 Å for H, and at least 2.4 Å for metals) and no surface tensions. The values in a vacuum are on the same structures. There most ions with two or more negative charges don't bind their last electrons, which only the basis holds in. Open shells are unrestricted. Several fillings of the centre's open shell were tried where its levels lie close.", "water": "With outer waters, a water molecule's chemical potential is the step from (H₂O)₁₂ to (H₂O)₁₃, by the means of about 16 searches of each. Without them, it's that of one molecule in the continuum, at 55.34 mol/L.", "protons": "With outer waters, the proton's chemical potential is calculated, as the step from (H₂O)₁₂ to H⁺(H₂O)₁₂. Without them it isn't calculated: its hydration free energy is −1112.5 kJ/mol, which Tissandier and colleagues derived from measurements (as given by Kelly, Cramer and Truhlar, J. Phys. Chem. B 111, 408).", "properties": "Charges, spins and Wiberg's bond orders are of ωB97M-V's orbitals in SMD, in intrinsic atomic orbitals that are built on the free atoms' Hartree–Fock orbitals. The frontier levels are that calculation's too, where the lowest empty one is often a diffuse state, and the dipole is about the centre of mass.", "tests": "Of 464 species that were searched again with twice the starts, 13 came out over 14 kJ/mol lower with outer waters, which is 2.5 powers of ten in a constant, and 13 as much higher. The largest fall was 25 kJ/mol. Of 925 searches of outer waters on ions that had several, 1 ended over 25 kJ/mol above their middle one, or the lower of two. Such a stray is left out, but wouldn't be noticed in a complex with a ligand, which nearly always has only one. In 189 reactions with no outer waters, ωB97M-V/def2-QZVPPD was 2.9 kJ/mol from the main method on average (4.2% of their free energies' mean size). In 189 reactions with no outer waters, ωB97M-V by Psi4 was 0.9 kJ/mol from the main method on average (1.3% of their free energies' mean size).", "runs": "The runs below include those on rival forms, whose warnings needn't apply to the forms that are used."}, "results": [{"model": "with 12 outer waters", "equation": "[Fe(C₃H₄N₂)₂(H₂O)₄]³⁺ ⇌ [Fe(C₃H₄N₂)₂(OH)(H₂O)₃]²⁺ + H⁺", "known_error": "Against 183 pKa values of complexes and oxoacids that were measured, or follow from measured constants, ωB97M-V's values with 12 outer waters were 1.6 powers of ten off on average (26% of their mean size), with a mean error of −0.3. The other methods' average misses were: PBE0-D3(BJ) 2.2, r²SCAN-D4 2.6, CCSD(T) 2.1 (on 81). Between like-charged cases that differ only in the ion or the ligand, the 1548 changes were off by 55% of their measured mean size, and 90% of the 1221 of a power of ten or more had the right sign. Within one oxidation state, the 563 changes were off by 80% of their measured mean size, and 85% of the 362 of a power of ten or more had the right sign. The check of ωB97M-V, whose marks were 2 powers of ten, 50% and 85%, was missed. For the 15 with this case's charges, the mean error was −0.6, with a standard deviation of 1.4. For the 3 with this ion, the mean error was +0.8. Too few have this ligand to give an error for those.", "scatter": "Independent searches of one solute's outer waters scatter by about 6 kJ/mol, which here is a standard deviation of about 1.4 in the value.", "pKa": {"ωB97M-V": 3.3, "PBE0-D3(BJ)": 2.4, "r²SCAN-D4": 1.4}, "agreement": "The 3 methods agree in sign, and span 1.9, or 58% of ωB97M-V's value. They share the structures and the model of the water, whose errors aren't in that spread."}, {"model": "with no outer waters", "equation": "[Fe(C₃H₄N₂)₂(H₂O)₄]³⁺ ⇌ [Fe(C₃H₄N₂)₂(OH)(H₂O)₃]²⁺ + H⁺", "known_error": "Against 184 pKa values of complexes and oxoacids that were measured, or follow from measured constants, ωB97M-V's values with no outer waters were 3.7 powers of ten off on average (61% of their mean size), with a mean error of −1.6. The other methods' average misses were: PBE0-D3(BJ) 3.7, r²SCAN-D4 3.6, LC-ωPBE-D3(BJ) 3.8, CCSD(T) 4.3 (on 98). Between like-charged cases that differ only in the ion or the ligand, the 1583 changes were off by 91% of their measured mean size, and 87% of the 1256 of a power of ten or more had the right sign. Within one oxidation state, the 564 changes were off by 118% of their measured mean size, and 85% of the 363 of a power of ten or more had the right sign. The check of ωB97M-V, whose marks were 2 powers of ten, 50% and 85%, was missed. For the 15 with this case's charges, the mean error was −6.8, with a standard deviation of 3.8. For the 3 with this ion, the mean error was −2.3. Too few have this ligand to give an error for those.", "pKa": {"ωB97M-V": -5.2, "PBE0-D3(BJ)": -2.5, "r²SCAN-D4": -4.7, "LC-ωPBE-D3(BJ)": -2.8}, "agreement": "The 4 methods agree in sign, and span 2.7, or 52% of ωB97M-V's value. They share the structures and the model of the water, whose errors aren't in that spread.", "in_another_continuum": {"ωB97M-V in C-PCM": -10.1}}], "free_energy's_parts_kJ_per_mol": {"ωB97M-V energy in a vacuum": 276.8, "ωB97M-V SMD solvation": 858.3, "the protons' cited hydration": -1112.5, "B3LYP-D4 nuclear motion, with spin and symmetry": -52.6, "total with no outer waters": -29.9, "ωB97M-V change to the model with outer waters": 49.0, "total with 12 outer waters": 19.1}, "species": [{"species": "[Fe(C₃H₄N₂)₂(H₂O)₄]³⁺", "spin": "sextet", "spins_tried": ["sextet"], "ωB97M-V_⟨S²⟩": 8.754, "coordination_number": 6, "shape": "octahedral", "opposite_each_other": ["H₂O and H₂O", "H₂O and ring N of C₃H₄N₂", "H₂O and ring N of C₃H₄N₂"], "bonds_to_the_centre": [{"donor": "ring N of C₃H₄N₂", "B3LYP-D4_lengths_Å": [2.038, 2.039], "ωB97M-V_bond_orders": [0.34, 0.34]}, {"donor": "H₂O", "B3LYP-D4_lengths_Å": [2.065, 2.067, 2.096, 2.105], "ωB97M-V_bond_orders": [0.24, 0.24, 0.21, 0.2]}], "ωB97M-V_charges_e": {"Fe": 1.96, "C₃H₄N₂, on average": 0.24, "H₂O, on average": 0.14}, "ωB97M-V_spin_on_the_centre": 4.38, "the_ligands'_movable_protons_are_on": {"ring N": 2}, "most_positive_proton": {"on": "O", "ωB97M-V_charge_e": 0.455, "B3LYP-D4_bond_length_Å": 0.973}, "ωB97M-V_levels_eV": {"highest filled": -9.631, "lowest empty": -2.324}, "ωB97M-V_dipole_D": 11.46, "ωB97M-V_SMD_solvation_energy_kJ_per_mol": -1620.9, "B3LYP-D4_zero_point_energy_kJ_per_mol": 645.8, "symmetry_number": 2, "searched": {"relaxations by the learned potential": 880, "constitutions ranked by DFT": 31, "forms that DFT began to relax": 17}, "B3LYP-D4_harmonic_wavenumbers_cm⁻¹": "23 42 48 52 86 91 111 129 138 143 153 159 168 174 184 187 195 205 212 246 260 308 323 327 340 383 385 416 418 615 619 623 625 637 640 650 655 695 702 767 769 878 880 900 902 926 927 962 964 1070 1072 1100 1108 1135 1137 1198 1201 1275 1278 1349 1351 1461 1463 1522 1532 1566 1567 1577 1578 1584 1586 3284 3284 3295 3296 3301 3302 3582 3582 3716 3717 3724 3728 3796 3798 3806 3807", "B3LYP-D4_atoms_Å": "Fe 0.000 0.000 0.000; C 2.654 3.283 0.117; C 2.196 2.117 -0.431; N 1.116 1.675 0.320; C 0.928 2.564 1.303; N 1.839 3.538 1.202; H 3.471 3.943 -0.162; H 2.558 1.573 -1.298; H 0.159 2.514 2.069; C 1.850 -0.924 -3.681; C 0.872 -0.328 -2.934; N 1.092 -0.637 -1.600; C 2.184 -1.408 -1.547; N 2.658 -1.594 -2.784; H 2.042 -0.933 -4.751; H 0.039 0.294 -3.248; H 2.629 -1.823 -0.646; O -1.209 -1.702 -0.271; O 1.128 -1.119 1.322; O -1.251 0.421 1.628; O -1.338 1.054 -1.169; H 1.914 4.337 1.832; H 3.485 -2.144 -3.017; H -2.104 -1.698 0.110; H -1.279 -2.104 -1.154; H 1.539 -0.683 2.088; H 0.752 -1.959 1.638; H -1.258 -0.201 2.375; H -2.177 0.654 1.444; H -1.482 2.001 -0.998; H -2.209 0.656 -1.341", "its_clusters_with_outer_waters": [{"hydrogen_bonds_given_to_the_outer_waters": 9, "hydrogen_bonds_taken_from_them": 1, "ωB97M-V_charge_on_them_e": 0.77, "B3LYP-D4_bonds_to_the_centre_Å": {"ring N of C₃H₄N₂": [2.084, 2.084], "H₂O": [2.015, 2.043, 2.056, 2.083]}, "ωB97M-V_chemical_potential_less_that_with_no_outer_waters_kJ_per_mol": -78.2}], "the_first_cluster's_B3LYP-D4_atoms_Å": "Fe 0.000 0.000 0.000; C 2.583 3.398 -0.204; C 2.213 2.132 -0.577; N 1.091 1.770 0.146; C 0.788 2.795 0.940; N 1.669 3.790 0.751; H 3.398 4.040 -0.524; H 2.666 1.468 -1.306; H -0.043 2.836 1.639; C 1.652 -0.965 -3.816; C 0.792 -0.270 -3.004; N 1.043 -0.629 -1.691; C 2.035 -1.521 -1.716; N 2.423 -1.744 -2.980; H 1.783 -0.969 -4.894; H 0.024 0.451 -3.263; H 2.474 -2.002 -0.847; O -1.031 -1.805 -0.132; O 1.408 -0.861 1.203; O -1.139 0.431 1.656; O -1.327 0.997 -1.143; H 1.660 4.683 1.241; H 3.178 -2.394 -3.274; H -1.926 -1.878 0.310; H -1.126 -2.190 -1.044; H 1.861 -0.303 1.912; H 1.166 -1.736 1.592; H -1.077 -0.220 2.409; H -2.114 0.581 1.495; H -1.131 1.919 -1.473; H -2.291 0.785 -1.306; O -0.925 -1.357 3.644; H -1.756 -1.649 4.050; H -0.552 -2.146 3.184; O 0.254 -3.177 1.981; H 0.596 -4.083 2.033; H -0.249 -3.107 1.145; O -3.444 -2.049 0.948; H -3.535 -2.613 1.731; H -3.683 -1.131 1.226; O 4.461 -3.492 -3.846; H 4.339 -4.416 -3.573; H 5.348 -3.260 -3.530; O -3.887 0.497 -1.508; H -4.023 -0.469 -1.715; H -4.340 1.002 -2.199; O -1.421 -2.783 -2.609; H -1.167 -3.704 -2.775; H -0.941 -2.259 -3.272; O -3.756 0.622 1.240; H -4.366 1.190 1.769; H -3.967 0.757 0.289; O -4.077 -2.174 -1.790; H -3.961 -2.307 -0.826; H -3.211 -2.429 -2.172; O 0.911 0.084 5.123; H 0.454 0.866 5.467; H 0.213 -0.440 4.662; O 2.544 0.623 3.028; H 3.439 0.329 3.256; H 1.999 0.471 3.846; O -5.445 2.207 2.704; H -6.025 1.716 3.308; H -4.976 2.836 3.276; O -0.779 3.430 -2.071; H 0.184 3.544 -2.121; H -1.075 4.123 -1.459"}, {"species": "[Fe(C₃H₄N₂)₂(OH)(H₂O)₃]²⁺", "spin": "sextet", "spins_tried": ["sextet"], "ωB97M-V_⟨S²⟩": 8.757, "coordination_number": 6, "shape": "octahedral", "opposite_each_other": ["H₂O and OH", "H₂O and ring N of C₃H₄N₂", "H₂O and ring N of C₃H₄N₂"], "bonds_to_the_centre": [{"donor": "ring N of C₃H₄N₂", "B3LYP-D4_lengths_Å": [2.075, 2.078], "ωB97M-V_bond_orders": [0.29, 0.29]}, {"donor": "OH", "B3LYP-D4_lengths_Å": [1.847], "ωB97M-V_bond_orders": [0.66]}, {"donor": "H₂O", "B3LYP-D4_lengths_Å": [2.156, 2.172, 2.185], "ωB97M-V_bond_orders": [0.18, 0.17, 0.15]}], "ωB97M-V_charges_e": {"Fe": 1.87, "C₃H₄N₂, on average": 0.19, "H₂O, on average": 0.11, "OH": -0.57}, "ωB97M-V_spin_on_the_centre": 4.29, "the_ligands'_movable_protons_are_on": {"ring N": 2}, "most_positive_proton": {"on": "O", "ωB97M-V_charge_e": 0.44, "B3LYP-D4_bond_length_Å": 0.971}, "ωB97M-V_levels_eV": {"highest filled": -9.47, "lowest empty": -1.288}, "ωB97M-V_dipole_D": 7.24, "ωB97M-V_SMD_solvation_energy_kJ_per_mol": -762.6, "B3LYP-D4_zero_point_energy_kJ_per_mol": 613.1, "symmetry_number": 1, "searched": {"relaxations by the learned potential": 440, "constitutions ranked by DFT": 21, "forms that DFT began to relax": 18}, "other_forms": [{"form": "[Fe(C₃H₄N₂)₂(OH)(H₂O)₂]²⁺", "spin": "sextet", "shape": "trigonal bipyramidal", "donors": {"ring N of C₃H₄N₂": 2, "OH": 1, "H₂O": 2}, "the_ligands'_movable_protons_are_on": {"ring N": 2}, "free_energy_above_it_with_no_outer_waters_kJ_per_mol": {"ωB97M-V": 17.3, "PBE0-D3(BJ)": 11.4, "r²SCAN-D4": 15.6, "LC-ωPBE-D3(BJ)": 9.8}}], "B3LYP-D4_harmonic_wavenumbers_cm⁻¹": "23 28 48 70 77 94 118 124 128 144 157 158 163 171 186 198 200 206 224 236 241 280 301 331 382 401 445 542 592 606 614 620 622 627 655 660 692 695 764 767 866 871 895 900 931 931 960 963 1071 1074 1097 1105 1136 1138 1200 1202 1276 1282 1365 1368 1458 1459 1532 1539 1574 1579 1580 1580 1586 3277 3283 3287 3290 3295 3300 3589 3590 3738 3741 3746 3787 3814 3820 3824", "B3LYP-D4_atoms_Å": "Fe 0.000 0.000 0.000; C -2.675 2.467 2.245; C -2.395 1.329 1.537; N -1.089 1.400 1.083; C -0.590 2.559 1.509; N -1.522 3.223 2.212; H -3.572 2.801 2.759; H -3.029 0.473 1.325; H 0.416 2.928 1.325; C 0.820 -1.845 3.755; C -0.015 -1.213 2.871; N 0.683 -0.975 1.700; C 1.914 -1.452 1.871; N 2.026 -1.982 3.100; H 0.668 -2.201 4.770; H -1.052 -0.915 2.993; H 2.720 -1.425 1.142; O -1.092 0.691 -1.745; O 0.712 -1.571 -1.293; O 1.516 1.005 -0.320; O -1.722 -1.340 0.113; H 1.638 1.429 -1.184; H -1.162 1.658 -1.816; H 1.366 -1.301 -1.958; H -1.536 -2.275 0.296; H 2.869 -2.413 3.480; H -1.391 4.136 2.646; H 0.051 -2.105 -1.763; H -2.307 -1.331 -0.662; H -0.727 0.392 -2.595", "its_clusters_with_outer_waters": [{"hydrogen_bonds_given_to_the_outer_waters": 8, "hydrogen_bonds_taken_from_them": 2, "ωB97M-V_charge_on_them_e": 0.45, "B3LYP-D4_bonds_to_the_centre_Å": {"ring N of C₃H₄N₂": [2.1, 2.11], "OH": [1.883], "H₂O": [2.07, 2.116, 2.17]}, "ωB97M-V_chemical_potential_less_that_with_no_outer_waters_kJ_per_mol": -36.2}], "the_first_cluster's_B3LYP-D4_atoms_Å": "Fe 0.000 0.000 0.000; C -2.868 2.037 2.485; C -2.315 0.896 1.963; N -1.269 1.249 1.132; C -1.188 2.576 1.150; N -2.139 3.081 1.956; H -3.694 2.197 3.173; H -2.592 -0.141 2.124; H -0.468 3.178 0.603; C 2.011 -0.602 3.728; C 1.346 0.169 2.809; N 0.980 -0.634 1.746; C 1.414 -1.862 2.019; N 2.040 -1.878 3.208; H 2.457 -0.359 4.689; H 1.110 1.229 2.835; H 1.293 -2.735 1.383; O -1.196 0.510 -1.738; O 1.030 -1.421 -1.098; O 1.218 1.383 -0.387; O -1.424 -1.533 0.315; H 2.159 1.193 -0.168; H -0.692 1.155 -2.291; H 1.878 -1.193 -1.562; H -1.175 -2.487 0.332; H 2.469 -2.711 3.652; H -2.289 4.072 2.141; H 0.604 -2.192 -1.562; H -2.287 -1.500 -0.173; H -1.422 -0.259 -2.329; O -3.862 1.196 -1.090; H -2.897 1.117 -1.255; H -3.934 1.519 -0.178; O 0.657 2.221 -2.801; H 0.979 2.041 -1.867; H 0.501 3.176 -2.859; O -3.747 -1.583 -1.103; H -3.994 -0.631 -1.048; H -3.260 -1.661 -1.956; O 1.230 -5.315 -3.695; H 0.836 -5.514 -4.560; H 2.129 -5.013 -3.902; O -3.966 -4.123 -0.011; H -4.434 -4.128 0.838; H -4.022 -3.193 -0.331; O -0.212 -3.478 -2.249; H 0.301 -4.143 -2.768; H -0.567 -3.932 -1.449; O 3.240 -4.121 4.455; H 3.847 -4.609 3.875; H 2.610 -4.791 4.766; O -1.941 -1.642 -3.172; H -1.317 -2.384 -2.959; H -2.052 -1.631 -4.134; O 2.742 1.088 -4.165; H 2.413 0.700 -4.990; H 1.961 1.541 -3.760; O -1.256 -4.246 0.147; H -2.245 -4.331 0.161; H -0.911 -4.875 0.798; O 3.345 -0.737 -2.265; H 3.171 -0.102 -3.012; H 3.895 -1.445 -2.633; O 3.857 0.602 0.099; H 3.808 0.057 -0.720; H 3.780 -0.033 0.828"}], "run_times": ["a search by a learned potential (OrbMol-v2, with a cheap continuum), with single points by B3LYP-D4 in C-PCM water in PySCF (34 atoms): 690 s on 16 vCPUs (AMD EPYC).", "relaxation of the likeliest forms by B3LYP-D4 in C-PCM water, in PySCF, 4 runs (30 to 34 atoms): 1,634 to 3,424 s each on 16 vCPUs (AMD EPYC, Intel Xeon).", "a search by a learned potential (OrbMol-v2, with a cheap continuum), with single points and forces by B3LYP-D4 in C-PCM water in PySCF, 3 runs (30 to 34 atoms): 899 to 1,436 s each on 16 vCPUs (AMD EPYC).", "a search by a learned potential (OrbMol-v2, with a cheap continuum and a closed-shell stand-in for the centre), with single points and forces by B3LYP-D4 in C-PCM water in PySCF, 2 runs (30 to 31 atoms): 786 to 1,098 s each on 16 vCPUs (AMD EPYC).", "a search by a learned potential (OrbMol-v2, with a cheap continuum), with single points by B3LYP-D4 in C-PCM water in PySCF (3 atoms): 18 s on 8 vCPUs (AMD EPYC).", "relaxation of the likeliest forms by B3LYP-D4 in C-PCM water, in PySCF (3 atoms): 17 s on 4 vCPUs (AMD EPYC).", "vibrations by B3LYP-D4 in C-PCM water, in PySCF (3 atoms): 5 s on 4 vCPUs (AMD EPYC).", "def2-TZVPD single points in PySCF, in four functionals in SMD water, and in ωB97M-V also in C-PCM and a vacuum (3 atoms): 11 s on 4 vCPUs (AMD EPYC).", "def2-TZVPD single points in PySCF, in four functionals in SMD water, and in ωB97M-V also in C-PCM and a vacuum, 10 runs (27 to 34 atoms): 1,072 to 1,822 s each on 8 vCPUs (AMD EPYC, Intel Xeon).", "vibrations by B3LYP-D4 in C-PCM water, in PySCF, 2 runs (30 to 31 atoms): 836 to 1,285 s each on 32 vCPUs (AMD EPYC).", "a search of outer waters by a learned potential (OrbMol-v2, with a cheap continuum), 2 runs (66 to 67 atoms): 1,417 to 1,838 s each on 32 vCPUs (AMD EPYC).", "relaxation with outer waters by B3LYP-D4 in C-PCM water, in PySCF, 2 runs (66 to 67 atoms): 2,282 to 2,472 s each on 32 vCPUs (AMD EPYC).", "vibrations with outer waters by B3LYP-D4 in C-PCM water, in PySCF, 12 runs (66 to 67 atoms): 2,869 to 6,475 s each on 32 vCPUs (AMD EPYC, Intel Xeon).", "def2-TZVPD single points in PySCF, in three functionals in SMD water, 2 runs (66 to 67 atoms): 2,108 to 2,684 s each on 32 vCPUs (Intel Xeon).", "vibrations by B3LYP-D4 in C-PCM water, in PySCF (27 atoms): 1,516 s on 16 vCPUs (Intel Xeon)."]}